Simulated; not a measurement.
{"formula": "Y2InSi2", "space_group": "P4/mbm", "property": "plasma frequency and Fermi velocity", "method": {"name": "r²SCAN", "program": "The DFT code and BoltzTraP2 26.3.1", "known_error": "In our tests on 28 metals, its plasma frequencies missed the measured ones by 13% in the median and were mostly too high, most of all in the magnets Fe and FeSn, at 1.7 and 2.6 times the measured."}, "notes": ["BoltzTraP2 interpolated the bands from 240 irreducible k-points. The sums over the Fermi surface are at 300 K, without spin–orbit coupling. The plasma frequency is Drude's, unscreened. All electrons are taken to have one mean free path λ, which isn't calculated. Correlations that make electrons heavier are left out."], "values": {"plasma_frequency_eV": 3.68, "rms_fermi_velocity_1e5_m_per_s": 6.15, "resistivity_times_mean_free_path_1e-16_ohm_m2": 23.1, "lowest_plasma_frequency_eV": 3.6, "highest_plasma_frequency_eV": 3.71, "resistivity_times_mean_free_path_along_best_axis_1e-16_ohm_m2": 21.7, "resistivity_times_mean_free_path_along_worst_axis_1e-16_ohm_m2": 23.8}, "structure": {"cell": {"a": 7.194, "c": 4.206}, "sites": [["Y", "4g", 0.1798, 0.6798, 0], ["In", "2b", 0, 0, 0.5], ["Si", "4h", 0.3844, 0.8844, 0.5]], "relaxed_in": "r²SCAN", "starting_structure": "a calculated one from the Alexandria database"}, "ground_state": {"method": "r²SCAN", "program": "dft", "energy_above_hull_meV_per_atom": 8, "magnetic_order": "none"}, "notes_on_the_results": {"notes": ["The plasma frequency is 3.71 eV in the ab plane and 3.60 along c, with a root mean square of 3.68. On their own k-mesh, these sums have 0.30 states per eV and atom at the Fermi level.", "The resistivity times λ is 23.8 × 10⁻¹⁶ Ω m² in the ab plane and 21.7 along c, with a harmonic mean of 23.1."]}, "run_times": {"this_property": ["r²SCAN single point with band energies (10 atoms, 192 k-points, bands at 48 k-points): 17 s on 4 vCPUs (AMD EPYC).", "r²SCAN single point with band energies, 4 runs (10 atoms, 192 k-points): from 9 s (bands at 240 k-points) to 13 s (bands at 320 k-points) on 16 vCPUs (AMD EPYC), summing to 43 s.", "BoltzTraP2, band interpolation and Boltzmann transport, 3 runs (10 atoms, 5 bands): from 5 s (48 irreducible k-points) to 5 s (240 irreducible k-points) on 4 vCPUs (AMD EPYC), summing to 15 s.", "Together these used 14 vCPU-minutes."]}}